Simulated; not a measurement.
{"formula": "Mn2Ga5", "space_group": "P4/mbm", "property": "magnetocrystalline anisotropy and orbital moments", "method": {"name": "r²SCAN with spin–orbit coupling, in the projected form, by second variation, summed by tetrahedra, without the spins' canting", "program": "dft", "known_error": "On 20 ferromagnetic metals in our tests, given their measured structures and orders, it had the measured easy direction for 16 and the anisotropy constant within a factor of two for 10, but another order can reverse its sign. r²SCAN has no unique form for spins that can tilt. On 60 random magnets with small cells, in the DFT code but with smearing, older PAW data and coarser k-meshes, the spin–orbit part in its multicollinear form, which we trust less, differed from the projected form's by a median of 21%, and had the other sign for 6."}, "notes": ["These values belong to the calculated collinear order, which may well not be the real one, and another order would have others.", "The anisotropy is for 0 K, and includes the dipolar energy. We haven't tested the orbital moments against measurements.", "An element's sites are numbered as they come in the structure.", "The remaining notes are on the crystal's structure and ground state.", "r²SCAN can give a metal moments that are too large, or that the real one lacks, and can choose the wrong order."], "caution": "The crystal's structure or ground state is in some doubt; see the notes after the results.", "structure": {"cell": {"a": 8.781, "c": 2.696}, "sites": [["Mn", "4g", 0.1793, 0.6793, 0], ["Ga", "2c", 0, 0.5, 0.5], ["Ga", "8j", 0.0639, 0.2064, 0.5]], "relaxed_in": "r²SCAN", "starting_structure": "a measured one from the Crystallography Open Database"}, "values": {"anisotropy_constant_MJ_per_m3": -0.81, "anisotropy_energy_meV_per_magnetic_atom": -0.26, "easy_plane_at_right_angles_to": "c", "direction_is_clear_of_the_k_point_error": true, "field_that_turns_it_out_of_the_plane_T": 3.5, "spin_magnetisation_T": 0.58, "orbital_moments_μB": {"spins along c": {"Mn": 0.017, "Ga2": -0.002}, "spins along a": {"Mn": 0.017, "Ga2": -0.001}}}, "measured": ["Measured: saturation moment per atom 0.3871 μB (magnetisation measurement)."], "ground_state": {"method": "r²SCAN", "program": "dft", "energy_above_hull_meV_per_atom": 18, "magnetic_order": "ferromagnetic", "kind_of_order_is_decided_in_this_method": false}, "notes_on_the_results": {"notes": ["Spin–orbit coupling is added to the collinear state by second variation. In r²SCAN the spin moments within atomic spheres are Mn 2.87, Ga1 −0.08, Ga2 −0.09 μB.", "The spins lie in the plane at right angles to c. Along c they cost 0.262 meV per magnetic atom more, so K = −0.81 MJ/m³, to within about 0.01 from the k-points and how they are summed.", "In meV per magnetic atom, the energy along a less that along c is made of −0.309 from spin–orbit coupling in second variation with smearing, −0.005 from removing the smearing and +0.053 from the dipolar fields between the atoms (without a sample's shape). Half the change in each element's spin–orbit energy is Mn −0.278, Ga −0.028. That splits what two elements cause together equally between them, and would add up to the first part if second order were exact.", "Orbital moments are means over a site's atoms, projected on orthogonalised (Löwdin) atomic orbitals, in second variation, and positive where parallel to the atom's spin.", "As a magnet it has no easy axis, and so no magnetic hardness.", "The dipolar part is summed over the spin density of the run without spin–orbit coupling. It leaves out each atom's field on itself, taking an atom to be all the points that lie nearest to it. With touching spheres as the atoms, it would be +0.050 meV per magnetic atom, in place of +0.053.", "In its projected form, r²SCAN sees the spin density only along the direction that is being tested, so a tilt of the spins away from that direction has no exchange field. Symmetry lets the spins cant when they lie along some of these directions. The projected form leaves out the energy of that canting, which can exceed the whole anisotropy, and reverse its sign.", "The finest k-mesh has 2,048 points. The directions' energies are summed on it by tetrahedra, which have no smearing but converge more slowly with the k-mesh. The density, the spin and orbital moments and the elements' shares have a Gaussian smearing of 0.1 eV. The PAW data and the cutoff, of 528 eV, are the defaults of the DFT code.", "The remaining notes are on the crystal's structure and ground state.", "The magnetic order is undecided, since the lowest states are too close to rank with confidence."]}, "run_times": {"this_property": ["r²SCAN single point (14 atoms, 256 k-points, spin-polarised): 10 s on 8 vCPUs (AMD EPYC).", "NumPy and SciPy, dipolar sum over the spin density: 3 s on 8 vCPUs (AMD EPYC).", "r²SCAN single point with force-theorem magnetic anisotropy, continued from the converged state (14 atoms, 256 k-points, 2,048-point k-mesh for the non-self-consistent bands, spin-polarised): 1.8 min on 8 vCPUs (AMD EPYC).", "Together these used 16 vCPU-minutes."]}}